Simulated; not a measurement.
{"formula": "Ca2Ni15Al2", "space_group": "R-3m", "property": "plasma frequency and Fermi velocity", "method": {"name": "r²SCAN", "program": "The DFT code and BoltzTraP2 26.3.1", "known_error": "In our tests on 28 metals, its plasma frequencies missed the measured ones by 13% in the median and were mostly too high, most of all in the magnets Fe and FeSn, at 1.7 and 2.6 times the measured."}, "notes": ["BoltzTraP2 interpolated the bands from 2128 irreducible k-points. The sums over the Fermi surface are at 300 K, without spin–orbit coupling. The plasma frequency is Drude's, unscreened. All electrons are taken to have one mean free path λ, which isn't calculated. Correlations that make electrons heavier are left out.", "These are the figures of the magnetic order that is given, and can change much with that order.", "The remaining notes are on the crystal's structure and ground state.", "r²SCAN can give a metal moments that are too large, or that the real one lacks, and can choose the wrong order."], "values": {"plasma_frequency_eV": 3.24, "rms_fermi_velocity_1e5_m_per_s": 2.57, "resistivity_times_mean_free_path_1e-16_ohm_m2": 15.2, "lowest_plasma_frequency_eV": 3.1, "highest_plasma_frequency_eV": 3.31, "resistivity_times_mean_free_path_along_best_axis_1e-16_ohm_m2": 15.2, "resistivity_times_mean_free_path_along_worst_axis_1e-16_ohm_m2": 15.2, "spin_polarisation_of_current_percent": 58}, "structure": {"cell": {"a": 8.268, "c": 12.151}, "sites": [["Ca", "6c", 0, 0, 0.3516], ["Ni", "9d", 0.5, 0, 0.5], ["Ni", "18f", 0.2904, 0, 0], ["Ni", "18h", 0.1635, 0.8365, 0.1789], ["Al", "6c", 0, 0, 0.1042]], "relaxed_in": "r²SCAN", "starting_structure": "a calculated one from the Alexandria database"}, "ground_state": {"method": "r²SCAN", "program": "dft", "energy_above_hull_meV_per_atom": 68, "magnetic_order": "ferromagnetic"}, "notes_on_the_results": {"notes": ["The plasma frequency is 3.31 eV in the ab plane and 3.10 along c, with a root mean square of 3.24.", "The mean plasma frequency is 2.88 eV for the majority spin and 1.48 eV for the minority spin, which add in squares. In these sums the two spins have 0.21 and 0.56 states per eV and atom, with root-mean-square velocities of 4.40 and 1.37 × 10⁵ m/s. With one relaxation time, the current's spin polarisation is 58%, in favour of the majority spin."]}, "run_times": {"this_property": ["r²SCAN single point with band energies, 24 runs (19 atoms, 400 k-points, spin-polarised): from 44 s (bands at 50 k-points) to 2.1 min (bands at 236 k-points) on 16 vCPUs (Intel Xeon), summing to 31 min.", "BoltzTraP2, band interpolation and Boltzmann transport, 5 runs (19 atoms): from 5 s (26 bands, 50 irreducible k-points) to 34 s (28 bands, 2,128 irreducible k-points) on 4 vCPUs (AMD EPYC), summing to 60 s.", "Together these used 8.4 vCPU-hours."]}}